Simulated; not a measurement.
{"conductor": "Rh (fcc)", "boundary": "Σ3 (111)[1-10] symmetric tilt boundary (the coherent twin)", "disorientation_deg": 60.0, "guest": "Mo", "series": ["The resistance that guests add to the Σ3 (111)[1-10] symmetric tilt boundary of Rh (fcc)", "The resistance that Mo adds to conductors' grain boundaries"], "method": "Landauer transmission at zero bias between two semi-infinite perfect crystals, from plane-wave PAW DFT in our DFT code, in r²SCAN, PBEsol and LAK (the meta-GGA of Lebeda, Aschebrock and Kümmel), all on one structure. The junction's potential comes from a slab of 69 atoms, with about 15 Å or more of each crystal, k-points that span 38 Å or more, a Gaussian smearing of 0.1 eV and no search for lower electronic states. Each crystal's potential comes from a bulk run of its own. The plane waves fade out smoothly around 450 eV in r²SCAN, 360 eV in PBEsol and 570 eV in LAK. The conductance per area, G, is averaged over the electrons' energies at 300 K, with the atoms at rest, and is summed over 980 inequivalent k-points in r²SCAN, which the program refined. With G₁ and G₂ the perfect crystals' ballistic conductances, the specific resistance is 1/G − (1/G₁ + 1/G₂)/2, a formula that takes the arriving electrons' directions to be randomised. 1 fΩ m² is 10⁻¹⁵ Ω m². Those sizes and methods are of the cell with 5.33 guests per nm². The clean boundary has the same cutoffs, in its own repeat.", "structure_found_by": "The clean boundary is flat, ordered and at 0 K. 3,485 trials on interatomic potentials, ranked by the learned potential PET-MAD, proposed its forms. r²SCAN relaxed the best in a periodic bicrystal, whose boundaries are about 13 Å apart, and this is the lowest that ended soundly, or the simplest that ties with it. It was then set between two perfect crystals at r²SCAN's lattice, which were held at the offset of that bicrystal's grains, and r²SCAN relaxed the 20 Å between them again, in a slab with about 7 Å or more of each. At 1.33 guests per nm², a learned potential proposed the guest's sites, r²SCAN relaxed 2 of them, and the lowest sound one was taken. Each denser cell starts from that site in a smaller repeat, with no new search, so it needn't be the lowest form at its coverage, and whether it would form wasn't calculated. Every cell was relaxed as a bicrystal with guests at one of its two boundaries, whose grains could part and slide, and then between perfect crystals as the clean one was. The guests are an ordered array, and not a random one. The dilute guest had no moment over 0.1 μB, so no cell has spin.", "tests": "On 15 ordered grain boundaries in 11 conductors, 25 Å of each crystal in the slab changed the resistance by at most 0.5%. Relaxing a region about 10 Å thicker around each of those boundaries changed its resistance by at most 2%. As a second code, SIESTA with TBtrans repeated 200 of our smaller ordered boundaries in PBEsol, on the same structures and by the same formula. Of those, 95 had a guest, and 183 were drawn at random. It gave no result on 2 more. Our DFT code's whole resistance differed from SIESTA's by a median 1.3%, and by at most 20%. In seven null tests, in which the guest was the host's own atom in a shaken supercell, the resistance came within 1.5% of the clean boundary's, and our margin for a real change is twice that. Without the refined run, what the guests add in the main method moved by a median 0.2% of the clean boundary's resistance, and by at most 3%, in 51 cells of 19 cases. A null test at copper's coherent twin was then 3.6% off, so without that run the margin is 7% at a boundary that reflects under a tenth.", "lab_check": "We found no usable measurement of what a known amount of an impurity adds to a boundary's resistance. On elemental metals' clean boundaries this method missed its lab check, as in earlier studies, since real polycrystals resisted up to several times as much.", "the_dilute_site": {"about": "In r²SCAN, PBEsol and RPBE, on r²SCAN's structures, scaled to each method's lattice, at a fixed length and at 0 K. A negative energy favours the boundary over the guest's lowest site in the bulk. In 20 tests, twice the area moved such an energy by about 0.04 eV on average (3 to 6% of the mean size), and by 0.2 eV at most. The lab check above isn't of these energies.", "sort": "in place of Rh", "distance_from_the_boundary's_plane_A": 2.17, "segregation_energy_eV": {"r²SCAN": -0.06, "PBEsol": -0.06, "RPBE": -0.05}}, "by_coverage": [{"guests_per_nm2": 1.33, "guests'_spacing_along_their_rows_and_between_those_A": [9.3, 8.1], "doubts": ["Some of these results are doubtful; see the notes after them."], "results": {"r²SCAN": {"specific_resistance_fOhm_m2": 0.13, "conductance_per_fOhm_m2": 1.716, "perfect_crystal's_ballistic_conductance_per_fOhm_m2": 2.21, "percent_of_channels_reflected": 22.4, "program's_estimate_of_the_k_sum's_error_in_the_conductance_percent": 0.6}, "PBEsol": {"specific_resistance_fOhm_m2": 0.132, "conductance_per_fOhm_m2": 1.704, "perfect_crystal's_ballistic_conductance_per_fOhm_m2": 2.2, "percent_of_channels_reflected": 22.6, "program's_estimate_of_the_k_sum's_error_in_the_conductance_percent": 0.6}, "LAK": {"specific_resistance_fOhm_m2": 0.125, "conductance_per_fOhm_m2": 1.748, "perfect_crystal's_ballistic_conductance_per_fOhm_m2": 2.24, "percent_of_channels_reflected": 21.9, "program's_estimate_of_the_k_sum's_error_in_the_conductance_percent": 0.6}}, "clean_boundary's_specific_resistance_fOhm_m2": {"r²SCAN": 0.0737, "PBEsol": 0.0779, "LAK": 0.0672}, "added_resistance_fOhm_m2": {"r²SCAN": 0.0568, "PBEsol": 0.0544, "LAK": 0.0581}, "added_as_percent_of_the_clean": {"r²SCAN": 77, "PBEsol": 70, "LAK": 86}, "agreement": "All 3 methods with a value have it raise the resistance, by 70% to 86%.", "in_r²SCAN": {"guest's_neighbours_within_1.25_times_its_shortest_bonds_A": {"Rh": [2.66, 2.66, 2.66, 2.66, 2.66, 2.66, 2.67, 2.67, 2.67, 2.69, 2.69, 2.69]}, "widening_over_the_clean_boundary_A": 0.01, "grains'_slide_from_the_start_A": 0.0, "largest_change_in_a_distance_under_3.5_A_from_the_start_A": 0.0, "guest's_Bader_charge_e": 1.08}, "notes_on_the_results": {"doubts": ["In r²SCAN and PBEsol and LAK this cell or the clean one lacks the second, refined self-consistent run, so their difference is less sure."]}}, {"guests_per_nm2": 3.2, "guests'_spacing_along_their_rows_and_between_those_A": [4.7, 6.7], "doubts": ["Some of these results are doubtful; see the notes after them."], "results": {"r²SCAN": {"specific_resistance_fOhm_m2": 0.209, "conductance_per_fOhm_m2": 1.512, "perfect_crystal's_ballistic_conductance_per_fOhm_m2": 2.21, "percent_of_channels_reflected": 31.6, "program's_estimate_of_the_k_sum's_error_in_the_conductance_percent": 0.6}, "PBEsol": {"specific_resistance_fOhm_m2": 0.21, "conductance_per_fOhm_m2": 1.504, "perfect_crystal's_ballistic_conductance_per_fOhm_m2": 2.2, "percent_of_channels_reflected": 31.6, "program's_estimate_of_the_k_sum's_error_in_the_conductance_percent": 0.6}, "LAK": {"specific_resistance_fOhm_m2": 0.207, "conductance_per_fOhm_m2": 1.527, "perfect_crystal's_ballistic_conductance_per_fOhm_m2": 2.23, "percent_of_channels_reflected": 31.7, "program's_estimate_of_the_k_sum's_error_in_the_conductance_percent": 0.6}}, "clean_boundary's_specific_resistance_fOhm_m2": {"r²SCAN": 0.0737, "PBEsol": 0.0779, "LAK": 0.0672}, "added_resistance_fOhm_m2": {"r²SCAN": 0.135, "PBEsol": 0.132, "LAK": 0.14}, "added_as_percent_of_the_clean": {"r²SCAN": 184, "PBEsol": 170, "LAK": 208}, "agreement": "All 3 methods with a value have it raise the resistance, by 170% to 208%.", "in_r²SCAN": {"guest's_neighbours_within_1.25_times_its_shortest_bonds_A": {"Rh": [2.66, 2.66, 2.67, 2.67, 2.67, 2.67, 2.67, 2.69, 2.69, 2.69, 2.69, 2.69]}, "widening_over_the_clean_boundary_A": 0.02, "grains'_slide_from_the_start_A": 0.01, "largest_change_in_a_distance_under_3.5_A_from_the_start_A": 0.05, "guest's_Bader_charge_e": 1.06}, "notes_on_the_results": {"doubts": ["In r²SCAN and PBEsol and LAK this cell or the clean one lacks the second, refined self-consistent run, so their difference is less sure."]}}, {"guests_per_nm2": 5.33, "guests'_spacing_along_their_rows_and_between_those_A": [4.7, 4.0], "doubts": ["Some of these results are doubtful; see the notes after them."], "results": {"r²SCAN": {"specific_resistance_fOhm_m2": 0.311, "conductance_per_fOhm_m2": 1.311, "perfect_crystal's_ballistic_conductance_per_fOhm_m2": 2.21, "percent_of_channels_reflected": 40.8, "program's_estimate_of_the_k_sum's_error_in_the_conductance_percent": 0.8}, "PBEsol": {"specific_resistance_fOhm_m2": 0.307, "conductance_per_fOhm_m2": 1.313, "perfect_crystal's_ballistic_conductance_per_fOhm_m2": 2.2, "percent_of_channels_reflected": 40.4, "program's_estimate_of_the_k_sum's_error_in_the_conductance_percent": 0.7}, "LAK": {"specific_resistance_fOhm_m2": 0.319, "conductance_per_fOhm_m2": 1.303, "perfect_crystal's_ballistic_conductance_per_fOhm_m2": 2.23, "percent_of_channels_reflected": 41.6, "program's_estimate_of_the_k_sum's_error_in_the_conductance_percent": 0.9}}, "clean_boundary's_specific_resistance_fOhm_m2": {"r²SCAN": 0.0737, "PBEsol": 0.0779, "LAK": 0.0672}, "added_resistance_fOhm_m2": {"r²SCAN": 0.238, "PBEsol": 0.229, "LAK": 0.252}, "added_as_percent_of_the_clean": {"r²SCAN": 323, "PBEsol": 294, "LAK": 375}, "agreement": "All 3 methods with a value have it raise the resistance, by 294% to 375%.", "in_r²SCAN": {"guest's_neighbours_within_1.25_times_its_shortest_bonds_A": {"Rh": [2.67, 2.67, 2.67, 2.69, 2.69, 2.69, 2.69, 2.69, 2.69, 2.69, 2.69, 2.69]}, "widening_over_the_clean_boundary_A": 0.03, "grains'_slide_from_the_start_A": 0.0, "largest_change_in_a_distance_under_3.5_A_from_the_start_A": 0.04, "guest's_Bader_charge_e": 1.06}, "notes_on_the_results": {"doubts": ["In r²SCAN and PBEsol and LAK this cell or the clean one lacks the second, refined self-consistent run, so their difference is less sure."]}}], "the_boundary": {"about": "In r²SCAN, for the clean boundary in the periodic bicrystal. A bond joins atoms within 3.24 Å. An atom is disturbed if its neighbours lie, as a root mean square, over a tenth of the shortest bond from their places in either grain. So small an energy is sensitive to the k-points. ", "lattice_constants_A": [3.801, 3.801, 3.801], "energy_J_m2": 0.133, "excess_volume_A3_per_A2": 0.0, "repeat's_area_A2": 6.3, "the_boundary's_plane_is": "a mirror", "disturbed_atoms_per_nm2": 16.0, "net_bonds_missing_per_nm2": 0.0, "shortest_distances_A": {"bicrystal": {"Rh–Rh": 2.68}, "bulk": {"Rh–Rh": 2.69}}}, "structure_at_5.33_guests_per_nm2": {"guest's_place_among_the_atoms_between_counted_from_0": 11, "repeat_in_the_plane_A": [[4.0312, 2.3274, 0.0], [-4.0312, 2.3274, 0.0]], "lower_crystal": {"fills_the_heights_below_A": 3.283, "vectors_A": [[1.3437, -2.3274, 0.0], [2.6874, 0.0, 0.0], [1.3437, -0.7758, 2.1943]], "atoms_A": [["Rh", 0.67, 3.492, 6.575]]}, "atoms_between_A": [["Rh", 3.357, 1.94, 4.381], ["Rh", -2.018, 1.94, 4.391], ["Rh", 0.669, 1.94, 4.381], ["Rh", -2.018, 3.484, 6.574], ["Rh", -0.681, 1.169, 6.574], ["Rh", 0.676, 3.496, 6.574], ["Rh", -0.684, 2.71, 8.8], ["Rh", 2.014, 2.729, 8.8], ["Rh", -3.35, 2.71, 8.801], ["Rh", 3.359, 1.941, 10.975], ["Rh", 0.671, 1.941, 10.975], ["Mo", -2.017, 1.941, 11.005], ["Rh", 0.664, 3.488, 13.166], ["Rh", 2.016, 1.175, 13.166], ["Rh", -0.664, 1.161, 13.166], ["Rh", -2.016, 1.941, 15.379], ["Rh", 3.359, 1.941, 15.384], ["Rh", 0.671, 1.941, 15.385], ["Rh", 2.014, 2.718, 17.569], ["Rh", -0.674, 2.716, 17.569], ["Rh", 0.672, 0.389, 17.569], ["Rh", 0.67, 3.492, 19.762], ["Rh", 2.014, 1.165, 19.762], ["Rh", -0.674, 1.165, 19.762], ["Rh", 3.358, 1.941, 21.957], ["Rh", 0.67, 1.941, 21.957], ["Rh", -2.017, 1.941, 21.957]], "upper_crystal": {"fills_the_heights_above_A": 23.059, "vectors_A": [[-1.3437, 2.3274, 0.0], [-2.6874, 0.0, 0.0], [-1.3437, 0.7758, 2.1943]], "atoms_A": [["Rh", 0.67, 3.492, 19.768]]}}, "run_times": ["r²SCAN relaxation between two leads, in our DFT code, 2 runs (15 to 45 atoms): 10 to 152 s each on 16 vCPUs (AMD EPYC, Intel Xeon Platinum 8488C).", "r²SCAN relaxation of a bicrystal and its third vector, in our DFT code, 2 runs (144 atoms): 47 to 192 s each on 32 vCPUs (AMD EPYC, AMD EPYC 9755).", "r²SCAN relaxation between two leads, in our DFT code, 2 runs (75 to 180 atoms): 253 to 415 s each on 32 vCPUs (Intel Xeon).", "r²SCAN transmission in our DFT code (276 atoms): 581 s on one H100.", "PBEsol transmission in our DFT code (276 atoms): 560 s on one H100.", "LAK transmission in our DFT code (276 atoms): 572 s on one H100.", "r²SCAN transmission in our DFT code, 2 runs (23 to 69 atoms): 173 to 1,546 s each on 16 vCPUs (AMD EPYC 9755, Intel Xeon 6975P-C).", "PBEsol transmission in our DFT code, 2 runs (23 to 69 atoms): 87 to 1,807 s each on 16 vCPUs (AMD EPYC, Intel Xeon Platinum 8488C).", "LAK transmission in our DFT code, 2 runs (23 to 69 atoms): 253 to 2,134 s each on 16 vCPUs (Intel Xeon 6975P-C, Intel Xeon Platinum 8375C).", "r²SCAN relaxation of a bicrystal and its third vector, in our DFT code, 4 runs (36 to 60 atoms): 12 to 96 s each on 16 vCPUs (AMD EPYC 9755, Intel Xeon 6975P-C).", "r²SCAN transmission in our DFT code (115 atoms): 1,234 s on 32 vCPUs (AMD EPYC).", "PBEsol transmission in our DFT code (115 atoms): 1,156 s on 32 vCPUs (AMD EPYC).", "LAK transmission in our DFT code (115 atoms): 1,896 s on 32 vCPUs (AMD EPYC)."]}